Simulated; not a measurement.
{"formula": "Fr2TlFeF6", "space_group": "Fm-3m", "property": "effective masses", "method": {"name": "r²SCAN+U without spin–orbit coupling or phonons, as the bare bands' conductivity masses, averaged over each edge's carriers at 300 K", "program": "The DFT code and BoltzTraP2 26.3.1", "known_error": "We have no test on magnets or on bands as narrow as its electrons', whose masses depend strongly on the functional and the U, and whose real carriers often hop as small polarons."}, "notes": ["The distance to the next band is the least at one k-point, among the states within 0.1 eV of the edge.", "The masses are averaged over magnetic domains.", "Spin–orbit coupling on its heavy atoms can change the masses markedly.", "The moments are held in their order, which a real crystal may have lost at 300 K. Another order, even of nearly the same energy, can halve or double a heavy mass.", "Values are capped at 50 mₑ. A heavier mass is only rough, and the interpolation's noise can make it far too light.", "These masses can depend strongly on the U, and with the same U two codes differed by a quarter in one of our tests. Real carriers in such a crystal may hop as small polarons, which are left out.", "The remaining notes are on the crystal's structure and ground state.", "Nearly all the compounds of Fr from which the hull is built are copies of like elements' compounds, so a missing competing phase is likelier than usual.", "In our tests on five chlorides and bromides, the gap in r²SCAN with a U was up to 1.5 eV too narrow. We have tested no fluoride, whose gap may be several eV too narrow.", "r²SCAN+U can choose the wrong magnetic order, or give one to a crystal that really has none."], "structure": {"cell": {"a": 9.305}, "sites": [["Fr", "8c", 0.25, 0.25, 0.25], ["Tl", "4a", 0, 0, 0], ["Fe", "4b", 0.5, 0.5, 0.5], ["F", "24e", 0.2903, 0, 0]], "relaxed_in": "r²SCAN+U (U = 2.5 eV on Fe)", "starting_structure": "a guess, made by putting other elements into another crystal's structure, with its cell estimated from like compounds, by learned potentials and a fit to DFT's volumes"}, "values": {"electron_mass_mₑ": "over 50", "electron_density_of_states_mass_mₑ": 43, "effective_density_of_conduction_states_at_300_K_per_cm3": 7.2e+21, "distance_to_the_next_conduction_band_of_its_spin_eV": 0.0, "hole_mass_mₑ": 1.3, "hole_density_of_states_mass_mₑ": 2.5, "effective_density_of_valence_states_at_300_K_per_cm3": 1e+20, "distance_to_the_next_valence_band_of_its_spin_eV": 0.44}, "ground_state": {"method": "r²SCAN+U", "program": "dft", "energy_above_hull_meV_per_atom": 0, "magnetic_order": "antiferromagnetic"}, "notes_on_the_results": {"notes": ["Electrons: 310 mₑ in all directions. Their density-of-states mass, with all bands and valleys, is 43.4 mₑ. At the edge's own wavevector, the next band of its spin lies 0.03 eV higher. Among the states within 0.1 eV of the edge, that vertical distance falls to zero.", "The magnetic cell is twice as large as the crystal's primitive cell. That folds the bands, so the next band can be the same one, brought from another wavevector."]}, "run_times": {"this_property": ["r²SCAN+U single point with band energies, 6 runs (20 atoms, 108 k-points, spin-polarised): from 22 s (bands at 1 k-point) to 3.4 min (bands at 320 k-points) on 16 vCPUs, summing to 8.1 min.", "BoltzTraP2, band interpolation and Boltzmann transport (20 atoms, 10 bands, 263 irreducible k-points): 5 s on 4 vCPUs (AMD EPYC).", "Together these used 2.2 vCPU-hours."]}}